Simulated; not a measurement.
{"property": "hyperfine couplings of a paramagnetic defect, as ESR and ENDOR would see them", "host": "silicon", "formula": "Si", "defect": "Au on a site of Si next to C on a site of Si", "symbol": "Au_Si–C_Si", "charge": -1, "spin_S": "1", "method": "Every coupling is calculated by DFT, and not measured, in the plane-wave PAW program VASP 6.6.1 (a patched build), with the tensors as in Szász, Hornos, Marsman and Gali (Phys. Rev. B 88, 075202). Each is under its method's name: the screened hybrid HSE06; DD-PBE0, an unscreened hybrid with a share of 1/ε∞ = 0.089 of exact exchange (with ε∞ from HSE06 in our DFT code); the meta-GGA r²SCAN; or the GGA PBEsol. With less exact exchange a trapped carrier tends to spread further. The cell has 216 sites, on r²SCAN's lattice from our DFT code, with the Γ point alone, a cutoff of 400 eV and the PAW files Au, C and Si_GW. The starting structure and the spin came from an earlier search over sites, shapes and spins, in r²SCAN and HSE06 in our DFT code. HSE06 relaxed it at that spin, aiming at forces under 0.05 eV/Å. Each method was then made self-consistent at that one structure and spin, from HSE06's orbitals. To show the one k-point's error, which is probably smaller in the hybrids, PBEsol was also run on a 2×2×2 Monkhorst–Pack mesh. The contact term includes VASP's perturbative term for the core's polarisation at Au and C, which VASP finds with a GGA's potential in every method. It leaves out the frozen core's polarisation at Si. No quadrupole coupling is given for Au, as the field gradient there depends too much on the PAW file or on spin–orbit coupling. No zero-field splitting is given, since this method can't give one for spins on heavier atoms or on separate anions. The calculation is scalar-relativistic, with no spin–orbit coupling, and so has no g shift and no orbital term. It has no vibrations either. Nuclear spins, moments and abundances are from EasySpin's table, after Stone (IAEA INDC(NDS)-0658 and 0650).", "lab_check": "For transition-metal guests' own nuclei, the method missed its check against 28 measured couplings: HSE06's median error in a coupling's size was 39%, with 8 within 30%. DD-PBE0's was 39%, r²SCAN's 51% and PBEsol's 48%. Even the 16 d³ and d⁵ ions of V to Fe, which have little orbital moment, were all too small in size in HSE06, by 30 to 57%. The 5 d⁷ and d⁸ ions of Co, Ni and Cu, whose orbital term is left out, were all too large, by 15 to 216%. For nuclei other than transition-metal guests' own, the method passed its check against 73 measured couplings of 45 centres: HSE06's median error in a coupling's size was 7%, with 65 within 30%. DD-PBE0's was 7%, r²SCAN's 10% and PBEsol's 19%. HSE06's median error in 16 measured quadrupole couplings' sizes was 8%, and 58 of 71 centres had the point group of their source's model. Signs weren't checked, and many of the measured values were read from abstracts or from others' tables. Another 8 measured centres have no finished calculation.", "known_error": "In tests in HSE06 on a few centres, the largest coupling of the atom with the most spin changed by up to 7% in a cell twice as large (5 centres, in SiC, AlN, Si₃N₄ and HfO₂), by up to 3% with a higher cutoff and finer grids (9 centres), and by under 1% when relaxed further (10). In the first two of those tests, weaker couplings changed by up to 11% and 6%. All of those were at the Γ point. For five more centres in smaller cells of InGaZnO₄, In₂O₃ and ZnO, three of them at a mean-value point, the higher cutoff and finer grids changed none by over 4%. In narrower gaps the spin reaches further, and the errors are larger: for Se⁺ in Si, in PBEsol, 512 sites on a mesh changed the nearest Si's coupling by about 20%, and a weaker one by over a factor of two. Each PAW file was tested on a few small radicals or free ions, against all-electron X2C in PySCF in the same functional, with the coupling's operator by our own code. Each isotope below has VASP's error in a for the worst test with s-like spin, and for the worst with pure p or d spin, whose a comes from polarisation alone, where there was such a test. Those errors are percentages of the all-electron HSE06 value, and a positive one lies on the side away from zero. With p or d spin, much of r²SCAN's and PBEsol's difference from HSE06 in a is this error in the core's treatment, so b and the atoms' spins compare the functionals more fairly. The field gradients weren't tested in that way. Quadrupole couplings of B, Zn, Ga, Ge and In may be somewhat off. Searching 61 defects again, with three times the random moves, found a lower state at 7 of their 183 stable charges (4%).", "definitions": "Couplings are for H = S·A·I, with the state's whole spin S, and include the sign of the isotope's magnetic moment. The isotropic part a is the contact term. The axial part b is half of the dipolar principal value of largest size, so an axial tensor has a + 2b along its axis and a − b across it. At g = 2, 28.0 MHz splits a line by 1 mT. Vzz is the electric field gradient's principal value of largest size, and η is |Vxx − Vyy|/|Vzz|. In the methods other than HSE06, b and Vzz are from the principal values whose axes lie nearest to HSE06's. An atom's spin is the net spin, in electrons, of all the space that is nearer to it than to any other atom, so a vacancy's is shared among its neighbours. The parts by angular momentum are those within its PAW sphere, which misses much of a diffuse orbital and can take in some of a neighbour's. Places are in Å from the defect's middle. They and the axes are in the Cartesian frame of the primitive cell below. A small v is a vacancy.", "notes": ["Another state, with S = 0, was relaxed too, and in HSE06 lies 0.12 eV above this one.", "Spin lies in the d shell of Au. Except in high-spin d⁵ and octahedral d³, the missing orbital term can change its couplings by up to a factor of three, or even their sign."], "structure_in_HSE06": {"in_words": "One C lies 0.33 Å from a 4-fold site of Si, with 3 Si at 1.92 Å and 1 Au at 2.26 Å. One Au lies 0.43 Å from a 4-fold site of Si, with 1 C at 2.26 Å and 3 Si at 2.46 to 2.47 Å. Those two atoms are 2.26 Å apart.", "atoms_as_element_x_y_z_spin": ["C 0.66 -0.65 -0.66 0.02", "Au -0.66 0.65 0.66 0.38", "Si 1.67 0.63 -1.67 0.01", "Si 1.67 -1.66 0.62 0.01", "Si -0.62 -1.66 -1.67 0.01", "Si -2.23 -0.38 2.23 0.26", "Si -2.23 2.23 -0.39 0.26", "Si 0.39 2.23 2.23 0.26"]}, "spin_on_all_atoms_by_element": {"HSE06": {"Au": 0.38, "C": 0.02, "Si": 1.6}, "DD-PBE0": {"Au": 0.36, "C": 0.03, "Si": 1.61}, "r²SCAN": {"Au": 0.36, "C": 0.02, "Si": 1.62}, "PBEsol": {"Au": 0.32, "C": 0.03, "Si": 1.65}, "PBEsol on the mesh": {"Au": 0.33, "C": 0.03, "Si": 1.64}}, "isotopes": {"¹⁹⁷Au": {"I": "3/2", "γ/2π_MHz/T": 0.741, "Q_barn": 0.547, "natural_abundance_percent": 100.0, "tests_on_radicals": {"with pure d spin": {"all_electron_a_in_HSE06_MHz": -179, "VASP's_error_percent": {"HSE06": -9, "PBEsol": 14}}, "with s-like spin": {"all_electron_a_in_HSE06_MHz": 2786, "VASP's_error_percent": {"HSE06": 5, "r²SCAN": 8, "PBEsol": 12}}, "VASP's_error_in_b_in_HSE06_percent": 25}}, "¹³C": {"I": "1/2", "γ/2π_MHz/T": 10.708, "natural_abundance_percent": 1.07, "tests_on_radicals": {"with s-like spin": {"all_electron_a_in_HSE06_MHz": 288, "VASP's_error_percent": {"HSE06": 1, "r²SCAN": 9, "PBEsol": 5}}, "with pure p spin": {"all_electron_a_in_HSE06_MHz": 83.2, "VASP's_error_percent": {"HSE06": 5, "r²SCAN": 40, "PBEsol": 19}}, "VASP's_error_in_b_in_HSE06_percent": 3}}, "²⁹Si": {"I": "1/2", "γ/2π_MHz/T": -8.465, "natural_abundance_percent": 4.6832, "tests_on_radicals": {"with s-like spin": {"all_electron_a_in_HSE06_MHz": -416, "VASP's_error_percent": {"HSE06": 1, "r²SCAN": -5, "PBEsol": 2}}, "with pure p spin": {"all_electron_a_in_HSE06_MHz": -145, "VASP's_error_percent": {"HSE06": 3, "r²SCAN": -15, "PBEsol": 8}}, "VASP's_error_in_b_in_HSE06_percent": -1}}}, "about_the_shells": "No symmetry was imposed on the runs. The approximate point group has those of the crystal's operations that keep the nearby atoms within 0.07 Å (0.2 Å in a flexible network, if its bonds match), and the main spins and their couplings within 15%, in HSE06 or on a mesh if one was run. Spins and tensors are averaged over it, since the supercell and its k-point often have less symmetry than the defect. Where they split like nuclei by more than that, the group found is too low. A shell is the nuclei of one element that lie about as far from the defect's middle and whose principal values match within about 5% of the largest, by symmetry or by chance. Its values are their mean, and its place, neighbours and axis are those of one of them. Only the defect's own atoms, those with the most spin and the most strongly coupled are given, and none that lies nearly as close to the defect's image in the next cell. The values are for one frozen structure, whose spin can be gathered on fewer atoms than ESR finds. A real centre that hops or tunnels between like distortions shows their average, and one on another of the host's sites may differ.", "approximate_point_group": "C3v", "shells": [{"nucleus": "¹⁹⁷Au", "count": 1, "role": "the defect's own and the one with the most spin in HSE06", "place_Å": "-0.66 0.65 0.66", "neighbours": "1 C at 2.26 Å and 3 Si at 2.46 to 2.47 Å", "spin_on_each_atom": {"HSE06": 0.379, "DD-PBE0": 0.358, "r²SCAN": 0.358, "PBEsol": 0.32, "PBEsol on the mesh": 0.326}, "spin_in_its_sphere_in_HSE06": {"s": -0.006, "p": 0.141, "d": 0.119}, "isotropic_a_MHz": {"HSE06": -38.6, "DD-PBE0": -28.7, "r²SCAN": -45.8, "PBEsol": -14.4, "PBEsol on the mesh": -15.4}, "core's_part_of_a_in_HSE06_MHz": -8.61, "axial_b_MHz": {"HSE06": -7.67, "DD-PBE0": -7.14, "r²SCAN": -7.48, "PBEsol": -6.36, "PBEsol on the mesh": -6.32}, "principal_values_in_HSE06_MHz": [-53.9, -30.9, -30.9], "axis_of_b_in_HSE06": "0.58 -0.58 -0.58"}, {"nucleus": "¹³C", "count": 1, "role": "the defect's own", "place_Å": "0.66 -0.65 -0.66", "from_the_nearest_atom_with_the_most_spin_Å": 2.26, "neighbours": "3 Si at 1.92 Å and 1 Au at 2.26 Å", "spin_on_each_atom": {"HSE06": 0.023, "DD-PBE0": 0.027, "r²SCAN": 0.024, "PBEsol": 0.032, "PBEsol on the mesh": 0.031}, "spin_in_its_sphere_in_HSE06": {"s": -0.001, "p": 0.005}, "isotropic_a_MHz": {"HSE06": -5.41, "DD-PBE0": -4.0, "r²SCAN": -3.23, "PBEsol": -2.58, "PBEsol on the mesh": -2.68}, "core's_part_of_a_in_HSE06_MHz": -0.68, "axial_b_MHz": {"HSE06": -1.33, "DD-PBE0": -1.18, "r²SCAN": -1.48, "PBEsol": -0.98, "PBEsol on the mesh": -0.82}, "principal_values_in_HSE06_MHz": [-8.08, -4.08, -4.08], "axis_of_b_in_HSE06": "0.58 -0.58 -0.58"}, {"nucleus": "²⁹Si", "count": 3, "place_Å": "0.39 2.23 2.23", "from_the_nearest_atom_with_the_most_spin_Å": 2.47, "neighbours": "3 Si at 2.35 Å and 1 Au at 2.47 Å", "spin_on_each_atom": {"HSE06": 0.263, "DD-PBE0": 0.243, "r²SCAN": 0.255, "PBEsol": 0.211, "PBEsol on the mesh": 0.212}, "spin_in_its_sphere_in_HSE06": {"s": 0.022, "p": 0.091, "d": 0.003}, "isotropic_a_MHz": {"HSE06": -95.3, "DD-PBE0": -82.7, "r²SCAN": -94.4, "PBEsol": -66.8, "PBEsol on the mesh": -74.9}, "axial_b_MHz": {"HSE06": -14.5, "DD-PBE0": -13.3, "r²SCAN": -13.9, "PBEsol": -11.4, "PBEsol on the mesh": -11.2}, "principal_values_in_HSE06_MHz": [-124, -81.0, -80.5], "axis_of_b_in_HSE06": "0.60 0.57 0.57"}, {"nucleus": "²⁹Si", "count": 6, "place_Å": "-4.97 -3.17 2.25", "from_the_nearest_atom_with_the_most_spin_Å": 5.97, "neighbours": "4 Si at 2.36 to 2.37 Å", "spin_on_each_atom": {"HSE06": 0.034, "DD-PBE0": 0.035, "r²SCAN": 0.035, "PBEsol": 0.035, "PBEsol on the mesh": 0.035}, "spin_in_its_sphere_in_HSE06": {"s": 0.003, "p": 0.013, "d": 0.001}, "isotropic_a_MHz": {"HSE06": -14.4, "DD-PBE0": -14.3, "r²SCAN": -16.6, "PBEsol": -15.7, "PBEsol on the mesh": -15.8}, "axial_b_MHz": {"HSE06": -2.18, "DD-PBE0": -2.19, "r²SCAN": -2.23, "PBEsol": -2.11, "PBEsol on the mesh": -2.0}, "principal_values_in_HSE06_MHz": [-18.8, -12.4, -12.1], "axis_of_b_in_HSE06": "0.58 0.61 -0.54"}, {"nucleus": "²⁹Si", "count": 6, "place_Å": "-3.58 -1.79 0.91", "from_the_nearest_atom_with_the_most_spin_Å": 3.82, "neighbours": "4 Si at 2.35 to 2.37 Å", "spin_on_each_atom": {"HSE06": 0.043, "DD-PBE0": 0.044, "r²SCAN": 0.04, "PBEsol": 0.044, "PBEsol on the mesh": 0.045}, "spin_in_its_sphere_in_HSE06": {"s": 0.003, "p": 0.009, "d": 0.004}, "isotropic_a_MHz": {"HSE06": -11.3, "DD-PBE0": -11.0, "r²SCAN": -12.2, "PBEsol": -10.7, "PBEsol on the mesh": -13.5}, "axial_b_MHz": {"HSE06": -1.93, "DD-PBE0": -1.88, "r²SCAN": -1.8, "PBEsol": -1.73, "PBEsol on the mesh": -1.72}, "principal_values_in_HSE06_MHz": [-15.2, -9.7, -9.11], "axis_of_b_in_HSE06": "0.62 0.56 0.55"}, {"nucleus": "²⁹Si", "count": 3, "place_Å": "0.45 4.98 4.98", "from_the_nearest_atom_with_the_most_spin_Å": 6.22, "neighbours": "4 Si at 2.36 Å", "spin_on_each_atom": {"HSE06": 0.017, "DD-PBE0": 0.018, "r²SCAN": 0.019, "PBEsol": 0.018, "PBEsol on the mesh": 0.018}, "spin_in_its_sphere_in_HSE06": {"s": 0.002, "p": 0.007}, "isotropic_a_MHz": {"HSE06": -6.88, "DD-PBE0": -6.45, "r²SCAN": -7.93, "PBEsol": -5.65, "PBEsol on the mesh": -7.46}, "axial_b_MHz": {"HSE06": -1.22, "DD-PBE0": -1.26, "r²SCAN": -1.31, "PBEsol": -1.26, "PBEsol on the mesh": -1.17}, "principal_values_in_HSE06_MHz": [-9.32, -5.73, -5.59], "axis_of_b_in_HSE06": "0.61 0.56 0.56"}, {"nucleus": "²⁹Si", "count": 6, "place_Å": "-6.33 -4.53 0.90", "from_the_nearest_atom_with_the_most_spin_Å": 7.69, "neighbours": "4 Si at 2.36 Å", "spin_on_each_atom": {"HSE06": 0.014, "DD-PBE0": 0.015, "r²SCAN": 0.015, "PBEsol": 0.016, "PBEsol on the mesh": 0.016}, "spin_in_its_sphere_in_HSE06": {"s": 0.001, "p": 0.005}, "isotropic_a_MHz": {"PBEsol": -3.71, "PBEsol on the mesh": -6.47}, "axial_b_MHz": {"HSE06": -0.9, "DD-PBE0": -0.96, "r²SCAN": -0.97, "PBEsol": -1.06, "PBEsol on the mesh": -0.78}, "principal_values_in_HSE06_MHz": [-5.81, -3.17, -3.07], "axis_of_b_in_HSE06": "0.65 0.65 0.40"}, {"nucleus": "²⁹Si", "count": 3, "place_Å": "3.16 -0.47 -3.16", "from_the_nearest_atom_with_the_most_spin_Å": 5.51, "neighbours": "4 Si at 2.35 to 2.38 Å", "spin_on_each_atom": {"HSE06": 0.007, "DD-PBE0": 0.007, "r²SCAN": 0.008, "PBEsol": 0.008, "PBEsol on the mesh": 0.008}, "spin_in_its_sphere_in_HSE06": {"s": 0.001, "p": 0.003}, "isotropic_a_MHz": {"HSE06": -4.51, "DD-PBE0": -5.18, "r²SCAN": -5.49, "PBEsol": -7.34, "PBEsol on the mesh": -6.13}, "axial_b_MHz": {"HSE06": -0.5, "DD-PBE0": -0.5, "r²SCAN": -0.52, "PBEsol": -0.45, "PBEsol on the mesh": -0.46}, "principal_values_in_HSE06_MHz": [-5.51, -4.02, -4.01], "axis_of_b_in_HSE06": "0.65 -0.40 -0.65"}], "agreement_between_methods": {"about": "Each is against HSE06. The overlap is 1 − Σ|s − s′|/Σ(|s| + |s′|) over all atoms, and is 1 where their spins are the same. The counts and the mean are over the shells above that have a principal value of 5 MHz or more in HSE06, and the mean is of the changes' sizes, in the principal value whose axis lies nearest to that of HSE06's largest.", "DD-PBE0": {"overlap_of_the_atoms'_spins": 0.96, "shells_with_the_same_sign_of_a": "8 of 8", "same_strongest_shell": true, "mean_change_in_the_largest_principal_value_percent": 9}, "r²SCAN": {"overlap_of_the_atoms'_spins": 0.97, "shells_with_the_same_sign_of_a": "8 of 8", "same_strongest_shell": true, "mean_change_in_the_largest_principal_value_percent": 13}, "PBEsol": {"overlap_of_the_atoms'_spins": 0.89, "shells_with_the_same_sign_of_a": "8 of 8", "same_strongest_shell": true, "mean_change_in_the_largest_principal_value_percent": 25}}, "host_crystal": {"space_group": "Fd-3m", "primitive_cell_Å": ["0.0000 2.7221 -2.7221", "-2.7221 -2.7221 0.0000", "0.0000 2.7221 2.7221"], "supercell_matrix": [[-3, -6, -3], [-3, 0, 3], [-3, 0, -3]], "nearest_image_Å": 16.3}, "run_times": ["a rough start in PBEsol or PBEsol+U, an HSE06 relaxation, and the couplings in HSE06 and then in the three other methods, and in PBEsol on a mesh, in VASP (216 atoms): 6,345 s on 32 vCPUs (Intel Xeon).", "a rough start in PBEsol or PBEsol+U and an HSE06 relaxation of the other state, in VASP (216 atoms): 8,864 s on 32 vCPUs (AMD EPYC)."]}